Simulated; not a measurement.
{"formula": "Ce5Cu19P12", "space_group": "P31m", "property": "relaxed structure and formation energy", "method": {"name": "r²SCAN", "program": "dft", "known_error": "On compounds other than oxides and halides in our tests, it missed measured formation enthalpies by 0.06 eV per atom and volumes by 1.6% on average. Its competing phases and elements may have used any of our builds. Put on one zero, their energies agreed within 0.13 meV per atom in nine of ten, but about one magnetic run in fifty ended in another state."}, "notes": ["A learned potential took the relaxation's first steps, and DFT finished it. No distortion of lower symmetry was looked for, except any that an order of spins or orbitals brings, so the crystal may be unstable against one.", "The hull is built from a list of measured and predicted phases of these elements, in the same method. Most of those were relaxed by a learned potential and then loosely by DFT, which in a few left the potential's cell as it was.", "In our tests the cohesive energies of 22 transition metals missed by 0.4 eV per atom on average, and a compound carries its elements' errors in proportion.", "The states at the Fermi level are averaged over about 0.1 eV.", "A label such as Ce1 counts that element's sites, in the structure's order.", "The formation energy is relative to fcc Ce, fcc Cu and black P (measured enthalpies usually start from red P or else from white P, which lies higher).", "r²SCAN leaves the 4f electron of trivalent Ce at the Fermi level, which can make an insulator a metal. A partly filled 4f shell has several states in r²SCAN, and a calculation can end in one that is up to 0.1 eV per atom above the lowest.", "r²SCAN can give a metal moments that are too large, or that the real one lacks, and can choose the wrong order.", "The moment on Ce is the spin alone, without the orbital moment, which opposes the spin and is usually larger."], "caution": "Some of these results are doubtful; see the notes after them.", "structure": {"cell": {"a": 12.646, "c": 3.932}, "sites": [["Ce", "2b", "1/3", "2/3", 0], ["Ce", "3c", 0.1904, 0, 0.4903], ["Cu", "1a", 0, 0, 0.9847], ["Cu", "3c", 0.5447, 0, 0.1338], ["Cu", "3c", 0.7127, 0, 0.5007], ["Cu", "6d", 0.1196, 0.4797, 0.5173], ["Cu", "6d", 0.1716, 0.7921, 0.9848], ["P", "3c", 0.3663, 0, 0.0004], ["P", "3c", 0.8232, 0, 0.9966], ["P", "6d", 0.1731, 0.6907, 0.4876]], "relaxed_in": "r²SCAN", "before_relaxation": {"source": "a calculated one from the Materials Project", "space_group": "P-62m", "cell": {"a": 12.646, "c": 3.883}, "sites": [["Ce", "2c", "1/3", "2/3", 0], ["Ce", "3g", 0.1862, 0, 0.5], ["Cu", "1a", 0, 0, 0], ["Cu", "3f", 0.5445, 0, 0], ["Cu", "3g", 0.7099, 0, 0.5], ["Cu", "6j", 0.1735, 0.7937, 0], ["Cu", "6k", 0.1176, 0.4783, 0.5], ["P", "3f", 0.3601, 0, 0], ["P", "3f", 0.8242, 0, 0], ["P", "6k", 0.1728, 0.6872, 0.5]]}}, "values": {"formation_energy_eV_per_atom": -0.607, "energy_above_hull_meV_per_atom": 20, "cohesive_energy_eV_per_atom": 4.34, "band_gap_eV": 0.0, "states_at_fermi_level_per_eV_per_atom": 0.48, "unenhanced_sommerfeld_coefficient_mJ_per_K2_per_mol_of_atoms": 1.14, "density_g_per_cm3": 6.95, "volume_Å3_per_atom": 15.13, "magnetic_order": "ferrimagnetic", "kind_of_order_is_decided_in_this_method": false, "net_moment_μB_per_formula_unit": 1.4, "dimensions_of_bonding": 3, "is_polar": true, "nearest_neighbours_Å": {"Cu–P": 2.24, "Ce–P": 2.91}, "neighbours": {"Ce1": "6 P (3 at 2.91 and 3 at 2.98 Å) and 9 Cu (3 at 3.15, 3 at 3.18 and 3 at 3.26 Å) [CeP₆ trigonal prism]", "Ce2": "6 P at 2.94 to 3.06 Å, 10 Cu at 3.09 to 3.21 Å and 2 Ce at 3.93 Å [CeP₆ trigonal prism; 2 more P at 3.81 Å]", "Cu1": "3 P at 2.24 Å and 6 Ce (3 at 3.09 and 3 at 3.12 Å) [CuP₃ trigonal plane]", "Cu2": "5 P (1 at 2.32, 2 at 2.47 and 2 at 3.26 Å) and 7 Cu at 2.55 to 3.18 Å [1 more P at 3.56 Å]", "Cu3": "4 P (2 at 2.34, 1 at 2.40 and 1 at 2.43 Å), 5 Cu (1 at 2.57, 2 at 2.68 and 2 at 2.77 Å) and 2 Ce at 3.20 Å [CuP₄ tetrahedron]", "Cu4 and Cu5": "4 P at 2.34 to 2.55 Å, 5 Cu at 2.55 to 3.18 Å and 3 Ce at 3.15 to 3.26 Å [CuP₄ tetrahedron, angles 105 to 116°]", "P1": "7 Cu at 2.32 to 2.55 Å and 2 Ce at 2.94 and 3.00 Å", "P2": "5 Cu at 2.24 to 2.43 Å and 4 Ce (2 at 3.03 and 2 at 3.06 Å)", "P3": "7 Cu (6 at 2.34 to 2.47 and 1 at 3.26 Å) and 2 Ce at 2.91 and 2.98 Å"}, "lowest_mixture_of_other_formulas": [{"formula": "CeCu2P2", "space_group": "Pnma", "share_of_atoms": 0.694, "formation_energy_eV_per_atom": -0.874, "structure_is_from": "our own calculations"}, {"formula": "Cu2P", "space_group": "Fm-3m", "share_of_atoms": 0.167, "formation_energy_eV_per_atom": -0.123, "structure_is_from": "Alexandria"}, {"formula": "Cu", "share_of_atoms": 0.139}], "energy_above_that_mixture_meV_per_atom": 20}, "notes_on_the_results": {"notes": ["The crystal's relaxation began in space group P-62m with 36 atoms in the primitive cell, and didn't keep that symmetry.", "Through its 6 P, Ce1 shares faces with 2 Ce, edges with 12 Cu, and corners with 18 Cu. Through its 6 P, Ce2 shares faces with 2 Ce, edges with 2 Ce and 10 Cu, and corners with 4 Ce (Ce–P–Ce 140°) and 14 Cu. Through its 3 to 5 P, each Cu shares edges with 2 to 6 Ce and 0 to 10 Cu, and corners with 0 to 8 Ce and 8 to 14 Cu (Cu–P–Cu 104 to 148°).", "Another structure of this formula, one from the Materials Project in space group Cm, lies 1 meV per atom below the crystal, which counts as a tie, and has nearly the same volume.", "Another structure of this formula, one from the Materials Project in space group P-62m, lies 5 meV per atom above the crystal, which counts as a tie, and has nearly the same volume.", "The magnetic order is undecided, since the lowest states are too close to rank with confidence."]}, "run_times": {"relaxation_and_ground_state": ["The learned potential PET-MAD, first guess at the structure, which DFT may not use (36 atoms): 20 s on 4 vCPUs (Intel Xeon).", "r²SCAN single point, 7 runs (36 atoms, spin-polarised): from 4.4 min (24 k-points) to 57 min (81 k-points, light settings) on 4 vCPUs, summing to 2.4 h.", "r²SCAN single point, 6 runs (spin-polarised): from 6.9 min (36 atoms, 208 k-points) to 80 min (72 atoms, 112 k-points) on 16 vCPUs, summing to 3.7 h.", "r²SCAN single point, 4 runs (spin-polarised): from 17 s (36 atoms, 81 k-points, light settings) to 18 min (72 atoms, 72 k-points, light settings) on one H100 GPU, summing to 26 min.", "r²SCAN single point (36 atoms, 160 k-points, spin-polarised, light settings): 13 min on 32 vCPUs (Intel Xeon).", "r²SCAN relaxation, 4 runs (spin-polarised): from 66 s (36 atoms, 90 k-points, 7 steps) to 97 min (72 atoms, 36 k-points, 22 steps) on one H100 GPU, summing to 2.4 h.", "r²SCAN relaxation, 2 runs (72 atoms, 45 k-points, spin-polarised, 5 steps): 2.9 to 4.8 h each on 32 vCPUs (Intel Xeon).", "r²SCAN single point (36 atoms, 81 k-points, light settings): 83 s on 4 vCPUs (Intel Xeon Platinum 8488C).", "r²SCAN single point (72 atoms, 45 k-points, spin-polarised, light settings): 8 s on one H100 GPU.", "r²SCAN single point, 7 runs (spin-polarised): from 89 s (36 atoms, 208 k-points) to 6.7 min (72 atoms, 160 k-points) on 16 vCPUs (AMD EPYC), summing to 24 min.", "r²SCAN single point, with its SCF unconverged (72 atoms, 72 k-points, spin-polarised, light settings): 50 min on 16 vCPUs (AMD EPYC).", "r²SCAN single point, with its SCF unconverged, 2 runs (72 atoms, 160 k-points, spin-polarised): 4.0 to 4.7 h each on 32 vCPUs (AMD EPYC).", "r²SCAN relaxation, with its SCF unconverged, 5 runs (72 atoms, spin-polarised): from 59 min (45 k-points) to 1.8 h (36 k-points) on 16 vCPUs, summing to 6.4 h.", "r²SCAN relaxation, out of memory (72 atoms, 45 k-points, spin-polarised): 2 s on 16 vCPUs (AMD EPYC).", "r²SCAN single point, out of memory, 2 runs (72 atoms, 160 k-points, spin-polarised): 2 s each on 32 vCPUs (Intel Xeon).", "r²SCAN single point, unfinished, 2 runs (72 atoms, 160 k-points, spin-polarised): 5.0 h each on 32 vCPUs.", "r²SCAN relaxation, 6 runs (72 atoms, spin-polarised): from 7.3 min (160 k-points, 4 steps) to 15 min (45 k-points, 9 steps) on 16 vCPUs, summing to 69 min.", "r²SCAN single point with band energies (36 atoms, 208 k-points, bands at 92 k-points, spin-polarised): 2.5 min on 16 vCPUs (AMD EPYC).", "Together these used 1066 vCPU-hours and 2.8 h of an H100."]}}